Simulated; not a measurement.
{"formula": "BaZnInGa2", "space_group": "Imm2", "property": "orbital make-up of the electronic states", "method": {"name": "r²SCAN, with Löwdin's projections of the states", "program": "our DFT code", "known_error": "In our tests on 61 crystals, our DFT code and VASP agreed within 0.05 eV on a centre and 1 point on a share nine times in ten, but another choice of orbitals often changes a share by 10 to 60% of itself, and typically moves a centre by 0.1 eV, or by 0.3 for an early metal's d and 0.7 for a metal's p."}, "notes": ["Our DFT code projects the states on free atoms' orbitals, made orthogonal by Löwdin's method, and our own script averages over energy, so counts and shares are approximate.", "A shell's centre is the mean energy of the middle 80% of its filled states, over all its element's atoms, and its marks are the means around their 10% and 90% points. Its count includes its share of the bonds, so a formally empty shell has one too.", "In our tests against measurement (in arXiv:1505.05245 and arXiv:2007.11150), r²SCAN put the d states of Zn and Cd 1.6 to 3.2 eV too high.", "Energies are from the Fermi level, and states are counted down to −17 eV. A shell may have gaps between its marks, so its centre is a mean and needn't be a level. Weight in a distant band can pull a mark far out, and the centre too.", "Densities of states are of both spins, and are converged to about 5%, except beside narrow peaks and in dips. Those at the Fermi level are averaged over about 0.1 eV, so beside a steep edge they take in its tail.", "The rest of the states lies in shells that aren't named, such as most elements' outer s, or in no orbital, as between the atoms. Most metals' empty p shells aren't projected on, so their neighbours' counts and shares take in part of that weight.", "The empty d shell of Ba is projected on for the shares, and not for the counts.", "The d shell of Ba is wide enough to take in part of the neighbours' states, so its weight at the Fermi level can be too high.", "These states are calculated without spin–orbit coupling, which would split Ba 5p and In 5p."], "structure": {"cell": {"a": 4.571, "b": 4.584, "c": 11.363}, "sites": [["Ba", "2a", 0, 0, 0], ["Zn", "2a", 0, 0, 0.3857], ["In", "2b", 0, 0.5, 0.7528], ["Ga", "2a", 0, 0, 0.613], ["Ga", "2b", 0, 0.5, 0.2537]], "relaxed_in": "r²SCAN", "starting_structure": "a calculated one from the Alexandria database"}, "values": {"filled_shells": {"Ba 5p": {"electrons_per_atom": 5.9, "centre_eV": -13.57, "lower_mark_eV": -13.7, "upper_mark_eV": -12.7}, "Zn 3d": {"electrons_per_atom": 10.0, "centre_eV": -7.45, "lower_mark_eV": -7.6, "upper_mark_eV": -7.3}, "In 5s": {"electrons_per_atom": 1.3, "centre_eV": -5.43, "lower_mark_eV": -8.8, "upper_mark_eV": -1.7}, "In 5p": {"electrons_per_atom": 2.4, "centre_eV": -2.97, "lower_mark_eV": -8.3, "upper_mark_eV": -0.6}, "Ga 4s": {"electrons_per_atom": 1.3, "centre_eV": -5.92, "lower_mark_eV": -8.8, "upper_mark_eV": -2.1}, "Ga 4p": {"electrons_per_atom": 2.5, "centre_eV": -2.68, "lower_mark_eV": -7.8, "upper_mark_eV": -0.5}}, "states_at_the_fermi_level_per_eV_per_atom": 0.38, "mean_states_per_eV_per_atom_in_ranges_from_the_fermi_level": {"−1.5 to 0 eV": 0.49, "−0.3 to 0 eV": 0.35, "0 to 0.3 eV": 0.33, "0 to 1.5 eV": 0.29}, "shares_at_the_fermi_level_percent": {"Ga 4p": 41, "Ba 5d": 23, "In 5p": 19, "Ga 4s": 5, "In 5s": 4, "Zn 3d": 1, "the rest": 9}, "states_at_the_fermi_level_per_eV_per_atom_of_its_element": {"Ba 5d": 0.43, "Zn 3d": 0.011, "In 5s": 0.07, "In 5p": 0.35, "Ga 4s": 0.05, "Ga 4p": 0.39}}, "ground_state": {"method": "r²SCAN", "program": "our DFT code", "energy_above_hull_meV_per_atom": 30, "magnetic_order": "none"}, "notes_on_the_results": {"notes": ["Within 1.5 eV of the Fermi level the density of states, per eV and atom and averaged over about 0.1 eV, is highest (0.65) at −1.20 eV. It stays above half of that from −2.23 to +0.18 eV, which reaches beyond those 1.5 eV. Within 1.5 eV of the Fermi level it is lowest (0.16) at +0.80 eV."]}, "run_times": {"this_property": ["Our DFT code, r²SCAN single point with density of states, 2 runs (5 atoms, 9×9×9 k-mesh, 16×16×16 k-mesh for the density of states): 31 to 33 s each on 16 vCPUs (AMD EPYC).", "Of these, the runs added for the analysis of the shells (methods run: r²SCAN) used 8.3 vCPU-minutes.", "Of these, the runs added for the analysis of the Fermi level (methods run: r²SCAN) used 8.8 vCPU-minutes.", "A calculation may also rest on runs that weren't added for it."]}}